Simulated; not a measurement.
{"formula": "MnAu6Al", "space_group": "I4/mmm", "property": "plasma frequency and Fermi velocity", "method": {"name": "r²SCAN", "program": "The DFT code and BoltzTraP2 26.3.1", "known_error": "In our tests on 28 metals, its plasma frequencies missed the measured ones by 13% in the median and were mostly too high, most of all in the magnets Fe and FeSn, at 1.7 and 2.6 times the measured."}, "notes": ["BoltzTraP2 interpolated the bands from 153 irreducible k-points. The sums over the Fermi surface are at 300 K, without spin–orbit coupling. The plasma frequency is Drude's, unscreened. All electrons are taken to have one mean free path λ, which isn't calculated. Correlations that make electrons heavier are left out.", "These are the figures of the magnetic order that is given, and can change much with that order.", "The remaining notes are on the crystal's structure and ground state.", "r²SCAN can give a metal moments that are too large, or that the real one lacks, and can choose the wrong order."], "structure": {"cell": {"a": 4.577, "c": 12.843}, "sites": [["Mn", "2a", 0, 0, 0], ["Au", "4e", 0, 0, 0.2495], ["Au", "8g", 0, 0.5, 0.1146], ["Al", "2b", 0, 0, 0.5]], "relaxed_in": "r²SCAN", "starting_structure": "a calculated one from the Alexandria database"}, "values": {"plasma_frequency_eV": 6.84, "rms_fermi_velocity_1e5_m_per_s": 10.3, "resistivity_times_mean_free_path_1e-16_ohm_m2": 11.3, "lowest_plasma_frequency_eV": 6.29, "highest_plasma_frequency_eV": 7.09, "resistivity_times_mean_free_path_along_best_axis_1e-16_ohm_m2": 10.5, "resistivity_times_mean_free_path_along_worst_axis_1e-16_ohm_m2": 13.4, "spin_polarisation_of_current_percent": 26}, "ground_state": {"method": "r²SCAN", "program": "dft", "energy_above_hull_meV_per_atom": 28, "magnetic_order": "ferromagnetic"}, "notes_on_the_results": {"notes": ["The plasma frequency is 7.09 eV in the ab plane and 6.29 along c, with a root mean square of 6.84.", "The resistivity times λ is 10.5 × 10⁻¹⁶ Ω m² in the ab plane and 13.4 along c, with a harmonic mean of 11.3.", "The mean plasma frequency is 5.43 eV for the majority spin and 4.15 eV for the minority spin, which add in squares. In these sums the two spins have 0.14 and 0.15 states per eV and atom, with root-mean-square velocities of 11.8 and 8.72 × 10⁵ m/s. With one relaxation time, the current's spin polarisation is 26%, in favour of the majority spin.", "The remaining notes are on the crystal's structure and ground state.", "The crystal's relaxation began in space group Fmmm with 8 atoms in the primitive cell, and ended within 0.03 Å of the higher symmetry of space group I4/mmm."]}, "run_times": {"this_property": ["r²SCAN single point with band energies, 3 runs (8 atoms, 784 k-points, spin-polarised): from 15 s (bands at 65 k-points) to 32 s (bands at 320 k-points) on 16 vCPUs (AMD EPYC), summing to 65 s.", "BoltzTraP2, band interpolation and Boltzmann transport, 2 runs (8 atoms): 17 s (10 bands, 65 irreducible k-points) and 20 s (11 bands, 153 irreducible k-points) on 4 vCPUs (AMD EPYC).", "Together these used 20 vCPU-minutes."]}}